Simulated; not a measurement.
{"formula": "ScGaMoO6", "space_group": "P4_2nm", "property": "Bader charges", "method": {"name": "r²SCAN, with Bader's analysis of the density", "program": "our DFT code", "known_error": "In our tests on over 100 crystals, our DFT code's and VASP's mean charges of an element differed by 0.01 e in the median, and by about 0.3 e at most, in perchlorates, where our DFT code's match a calculation with all the electrons."}, "notes": ["Sites are numbered by element in the order of the structure's list, and are given only where an element's atoms differ by 0.05 e or more.", "A Bader charge is not an oxidation state: in a salt it's usually smaller, and in an alloy it also counts how the atoms share the space.", "Our own script averages the atoms' charges, and gives any maximum of the density on a bond between two like atoms of a non-metal or metalloid to those atoms.", "The remaining notes are on the crystal's structure and ground state.", "The gap in r²SCAN is typically 20 to 30% too narrow, by our tests."], "values": {"mean_charges_e": {"Sc": 2.14, "Ga": 2.05, "Mo": 2.92, "O": -1.19}, "charges_of_unlike_sites_e": {"O1": -1.22, "O2": -1.14, "O3": -1.2}, "mean_basin_volumes_Å3": {"Sc": 8.3, "Ga": 7.0, "Mo": 8.4, "O": 12.6}}, "structure": {"cell": {"a": 4.673, "c": 9.076}, "sites": [["Sc", "2a", 0, 0, 0], ["Ga", "2a", 0, 0, 0.3288], ["Mo", "2a", 0, 0, 0.6659], ["O", "4c", 0.1852, 0.1852, 0.4994], ["O", "4c", 0.1992, 0.1992, 0.8124], ["O", "4c", 0.2069, 0.2069, 0.1706]], "relaxed_in": "r²SCAN", "starting_structure": "a calculated one from the Alexandria database"}, "ground_state": {"method": "r²SCAN", "program": "our DFT code", "energy_above_hull_meV_per_atom": 87, "magnetic_order": "none"}, "run_times": {"this_property": ["Our DFT code, r²SCAN single point with Bader charges (18 atoms, 192 k-points): 30 s on 4 vCPUs (AMD EPYC)."]}}